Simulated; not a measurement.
{"formula": "Gd2MoO6", "space_group": "C2/c", "property": "pair of antisites", "of": {"defect": "Gd and Mo on each other's sites", "charge": 0}, "method": {"name": "r²SCAN supercell, relaxed in a fixed cell", "program": "dft", "known_error": "It wasn't checked against measurement; in seven tests a larger cell changed it by up to 0.34 eV, and may change it by more where the two atoms aren't neighbours or leave their sites."}, "notes": ["Two nearby atoms of unlike elements, from among Gd and Mo, were exchanged in an antiferromagnetic supercell of 72 atoms that repeats every 10.0 Å, and all atoms were relaxed in the fixed cell.", "Only the neutral defect was calculated, though in a crystal with a gap a charged one may cost less.", "An element's sites are numbered in the order in which the structure lists them.", "The remaining notes are on the crystal's structure and ground state.", "The gap in r²SCAN is typically 20 to 30% too narrow, by our tests.", "r²SCAN can choose the wrong magnetic order, or give one to a crystal that really has none."], "caution": "The crystal's structure or ground state is in some doubt; see the notes after the results.", "structure": {"cell": {"a": 16.542, "b": 11.184, "c": 5.421, "beta": 108.26}, "sites": [["Gd", "4e", 0, 0.1096, 0.25], ["Gd", "4e", 0, 0.6349, 0.25], ["Gd", "8f", 0.1689, 0.1166, 0.881], ["Mo", "8f", 0.1544, 0.3588, 0.4396], ["O", "8f", 0.073, 0.2367, 0.5862], ["O", "8f", 0.0808, 0.4668, 0.4848], ["O", "8f", 0.092, 0.0175, 0.0796], ["O", "8f", 0.1063, 0.2795, 0.1385], ["O", "8f", 0.2276, 0.2971, 0.736], ["O", "8f", 0.2337, 0.4469, 0.3619]], "relaxed_in": "r²SCAN", "starting_structure": "a calculated one from the Materials Project"}, "values": {"energy_to_exchange_two_nearby_atoms_eV": 2.42}, "ground_state": {"method": "r²SCAN", "program": "dft", "energy_above_hull_meV_per_atom": 0, "magnetic_order": "antiferromagnetic", "kind_of_order_is_decided_in_this_method": false}, "notes_on_the_results": {"notes": ["The cheapest pair is Gd1–Mo (3.70 Å), whose exchange takes 2.42 eV.", "The mean distance to the atoms that were nearest to each site goes from 2.33 to 1.98 Å with Mo on Gd1's site (6 O, which end at 1.81 to 2.26 Å) and from 1.80 to 2.17 Å with Gd on Mo's site (4 O). The distances that shorten by 0.4 Å or more, to under 3.6 Å, are 3 Mo–O from 2.31 to 1.84 Å, 2 Gd–O from 2.64 to 2.20 Å, 1 O–O from 3.69 to 2.71 Å, 2 O–O from 3.57 to 2.82 Å, 2 O–O from 3.77 to 3.01 Å and 2 O–O from 4.03 to 3.50 Å. Besides, 2 O move by 0.6 Å.", "The exchanged atoms' moments: Gd +6.8 μB, against +6.8 on its own site. Each is counted in a sphere whose size follows the atom's shortest bond, so part of a change can come from that. The crystal's gap in r²SCAN is 2.42 eV, and the swap leaves no level deep in it, and no free electrons or holes. Its empty levels lie down to about 0.1 eV under the conduction band.", "A learned potential (PET-OMat) gave DFT its first guesses, and found no other low minimum by pushing the atoms around this pair, leaving aside any in which it goes back. Also relaxed: Gd3–Mo (3.93 Å), 0.11 eV higher; Gd3–Mo (3.85 Å), 0.36 eV higher; Gd3–Mo (4.00 Å), 0.49 eV higher; Gd2–Mo (3.93 Å), 0.68 eV higher; Gd3–Mo (3.57 Å), 0.81 eV higher. Further pairs were relaxed only with that potential, which puts Gd2–Mo (3.47 Å) and Gd2–Mo (3.81 Å) higher, though it can misrank them.", "The remaining notes are on the crystal's structure and ground state.", "The magnetic order is undecided, since the lowest states are too close to rank with confidence."]}, "run_times": {"this_property": ["The learned potential PET-OMat, relaxations of a supercell with an antisite pair (72 atoms, 8 defect positions): 85 s on 16 vCPUs (AMD EPYC).", "r²SCAN relaxation in a fixed cell, 7 runs (72 atoms, 9 k-points, spin-polarised): from 81 s (6 steps) to 2.8 min (9 steps) on 16 vCPUs (AMD EPYC), summing to 15 min.", "r²SCAN single point, 22 runs (spin-polarised): from 25 s (36 atoms, 18 k-points) to 92 s (72 atoms, 18 k-points) on 16 vCPUs (AMD EPYC), summing to 19 min.", "Together these used 9.5 vCPU-hours.", "Its runs, timed or not, include those on the perfect crystal."]}}